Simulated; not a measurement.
{"formula": "YCuSi3", "space_group": "P2/m", "property": "electric field gradients and quadrupole couplings", "method": {"name": "r²SCAN", "program": "dft", "known_error": "In our tests on 74 crystals, 83 quadrupole couplings of various elements lay typically 10% from the measured ones, and within 25% four times in five, though small ones can be far off."}, "notes": ["The gradients are for atoms at rest. Vzz is the tensor's principal value of largest size. A coupling is the size of eQVzz/h, for the isotope's tabulated quadrupole moment Q (Stone, IAEA, INDC(NDS)-0833, 2021). A site's number counts its element's sites in the structure's order."], "caution": "Some of these results are doubtful; see the notes after them.", "structure": {"cell": {"a": 4.086, "b": 3.976, "c": 10.628, "beta": 100.71}, "sites": [["Y", "2m", 0.1651, 0, 0.3387], ["Cu", "2n", 0.3458, 0.5, 0.7776], ["Si", "2m", 0.4802, 0, 0.1082], ["Si", "2n", 0.0896, 0.5, 0.1112], ["Si", "2n", 0.2799, 0.5, 0.5575]], "relaxed_in": "r²SCAN", "starting_structure": "a calculated one from the Alexandria database"}, "values": {"sites": {"Y": {"Vzz_1e21_V_per_m2": 0.89, "asymmetry": 0.26}, "Cu": {"Vzz_1e21_V_per_m2": 1.1, "asymmetry": 0.48, "Vzz_axis": "towards a neighbouring Si", "isotope": "63Cu", "quadrupole_coupling_size_MHz": 5.86, "highest_NQR_line_MHz": 3.04}, "Si1": {"Vzz_1e21_V_per_m2": -2.35, "asymmetry": 0.11}, "Si2": {"Vzz_1e21_V_per_m2": -3.18, "asymmetry": 0.48}, "Si3": {"Vzz_1e21_V_per_m2": 2.93, "asymmetry": 0.25}}}, "ground_state": {"method": "r²SCAN", "program": "dft", "energy_above_hull_meV_per_atom": 79, "magnetic_order": "none"}, "notes_on_the_results": {"notes": ["By Löwdin's projections, Cu's d orbitals hold 9.66 electrons, and dxy + dx²−y² − (dxz + dyz)/2 − dz² is 0.00, with z along the axis of Vzz. These counts move charge from anions to cations, so they compare only between sites with like neighbours, and to about 0.03 electron. A positive imbalance makes Vzz more positive, but uneven p orbitals, which aren't counted, often outweigh it.", "At Y, Si1, Si2 and Si3, a coarser mesh of k-points may change the gradient by up to a quarter, or by 0.04 × 10²¹ V/m² where it is small."]}, "run_times": {"this_property": ["r²SCAN single point with electric field gradients, 2 runs (10 atoms): 14 s (1,152 k-points) and 23 s (2,496 k-points) on 16 vCPUs (AMD EPYC).", "r²SCAN single point (10 atoms, 528 k-points): 9 s on 16 vCPUs (AMD EPYC).", "Together these used 12 vCPU-minutes."]}}